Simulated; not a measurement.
{"formula": "RbMnBeAs2", "space_group": "I-4m2", "property": "relaxed structure and formation energy", "method": {"name": "r²SCAN", "program": "dft", "known_error": "On magnetic metals in our tests, it missed measured formation enthalpies by 0.08 eV per atom and volumes by 2% on average. Its competing phases and elements may have used any of our builds. Put on one zero, their energies agreed within 0.13 meV per atom in nine of ten, but about one magnetic run in fifty ended in another state."}, "notes": ["A learned potential took the relaxation's first steps, and DFT finished it. No distortion of lower symmetry was looked for, except any that an order of spins or orbitals brings, so the crystal may be unstable against one.", "The hull is built from a list of measured and predicted phases of these elements, in the same method. Most of those were relaxed by a learned potential and then loosely by DFT, which in a few left the potential's cell as it was.", "In our tests the cohesive energies of 22 transition metals missed by 0.4 eV per atom on average, and a compound carries its elements' errors in proportion.", "The states at the Fermi level are averaged over about 0.1 eV.", "Our list of phases has no other structure of this formula, so none was compared.", "r²SCAN can give a metal moments that are too large, or that the real one lacks, and can choose the wrong order."], "values": {"formation_energy_eV_per_atom": -0.493, "energy_above_hull_meV_per_atom": 28, "cohesive_energy_eV_per_atom": 3.2, "band_gap_eV": 0.0, "states_at_fermi_level_per_eV_per_atom": 0.28, "unenhanced_sommerfeld_coefficient_mJ_per_K2_per_mol_of_atoms": 0.67, "density_g_per_cm3": 4.33, "volume_Å3_per_atom": 22.96, "magnetic_order": "ferromagnetic", "kind_of_order_is_decided_in_this_method": true, "net_moment_μB_per_formula_unit": 4.0, "dimensions_of_bonding": 3, "is_polar": false, "nearest_neighbours_Å": {"Be–As": 2.43, "Mn–As": 2.43, "Rb–As": 3.59}, "neighbours": {"Rb": "8 As at 3.59 Å [RbAs₈ cube]", "Mn": "4 As at 2.43 Å and 4 Be at 2.82 Å [MnAs₄ tetrahedron]", "Be": "4 As at 2.43 Å and 4 Mn at 2.82 Å [BeAs₄ tetrahedron]", "As": "2 Mn at 2.43 Å, 2 Be at 2.43 Å and 4 Rb at 3.59 Å"}, "shortest_distances_of_other_pairs_Å": {"Rb–Rb": 3.99, "Mn–Mn": 3.99, "Be–Be": 3.99}, "lowest_mixture_of_other_formulas": [{"formula": "RbMn2As2", "space_group": "I4/mmm", "share_of_atoms": 0.5, "formation_energy_eV_per_atom": -0.614, "structure_is_by_analogy": true}, {"formula": "RbBeAs", "space_group": "C2/m", "share_of_atoms": 0.225, "formation_energy_eV_per_atom": -0.555, "structure_is_from": "OQMD"}, {"formula": "RbBe4As3", "space_group": "P4/mmm", "share_of_atoms": 0.2, "formation_energy_eV_per_atom": -0.355, "structure_is_by_analogy": true}, {"formula": "BeAs2", "space_group": "C2/c", "share_of_atoms": 0.075, "formation_energy_eV_per_atom": -0.238, "structure_is_by_analogy": true}], "energy_above_that_mixture_meV_per_atom": 28}, "structure": {"cell": {"a": 3.991, "c": 14.412}, "sites": [["Rb", "2a", 0, 0, 0], ["Mn", "2c", 0, 0.5, 0.25], ["Be", "2d", 0, 0.5, 0.75], ["As", "4e", 0, 0, 0.3459]], "relaxed_in": "r²SCAN", "before_relaxation": {"source": "a calculated one from the Open Quantum Materials Database", "space_group": "I-4m2", "cell": {"a": 3.931, "c": 14.675}, "sites": [["Rb", "2a", 0, 0, 0], ["Mn", "2c", 0, 0.5, 0.25], ["Be", "2d", 0, 0.5, 0.75], ["As", "4e", 0, 0, 0.3458]]}}, "notes_on_the_results": {"notes": ["Through its 4 As, Mn shares edges with 4 Be, and corners with 4 Mn (Mn–As–Mn 111°). Through its 4 As, Be shares edges with 4 Mn, and corners with 4 Be (Be–As–Be 111°). That count leaves out Rb.", "The formation energy is relative to bcc Rb, antiferromagnetic δ-Mn (lower in r²SCAN than its usual form), hcp Be and black As (not its usual form)."]}, "run_times": {"relaxation_and_ground_state": ["The learned potential PET-OMat, first guess at the structure, which DFT may not use (5 atoms): 8 s on 4 vCPUs (AMD EPYC).", "r²SCAN single point, 8 runs (spin-polarised): from 13 s (5 atoms, 72 k-points) to 46 s (5 atoms, 800 k-points) on 4 vCPUs (Intel Xeon), summing to 3.7 min.", "r²SCAN single point, 4 runs (spin-polarised): from 16 s (20 atoms, 98 k-points, light settings) to 39 s (20 atoms, 196 k-points) on 16 vCPUs (Intel Xeon), summing to 1.8 min.", "r²SCAN relaxation (5 atoms, 400 k-points, spin-polarised, 5 steps): 11 s on 16 vCPUs (Intel Xeon).", "r²SCAN single point with band energies (5 atoms, 784 k-points, bands at 172 k-points, spin-polarised): 19 s on 16 vCPUs (Intel Xeon).", "r²SCAN single point with band energies (5 atoms, 784 k-points, bands at 18 k-points, spin-polarised): 34 s on 4 vCPUs (Intel Xeon).", "Together these used 54 vCPU-minutes."]}}